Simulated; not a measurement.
{"material": "anatase TiO₂ with 1 Be for Ti and 2 Ta for Ti in 8 formula units, in the lowest arrangement found, stress-free", "wanted": "its permittivity, soft modes and gap, as a capacitor's dielectric", "series": ["anatase TiO₂ with 1 Be for Ti in 8 formula units, made neutral, in the lowest arrangement found, stress-free: what makes it neutral changes", "anatase TiO₂ with 1 M for Ti and 2 Ta for Ti in 8 formula units, in the lowest arrangement found, stress-free: M changes", "anatase TiO₂ with 1 Be for Ti and 2 M for Ti in 8 formula units, in the lowest arrangement found, stress-free: M changes", "anatase TiO₂ with n times 1 Be for Ti and 2 Ta for Ti, in the lowest arrangement found, stress-free: the share changes"], "method": "Plane-wave PAW DFT in VASP 6.6.1 (a patched build, r10), at 0 K and without spin, in a neutral periodic cell, Ti₅BeTa₂O₁₆. It has a cutoff of 600 eV, mostly the GW potentials, a correction for Pulay stress, and 8 k-points, moved a quarter of a step off Γ. The learned potential PET-MAD relaxed all 6 distinct arrangements of the added and missing atoms. It then searched for distortions from 190 shaken starts, and PBEsol relaxed its lowest 7 minima and went on from the lowest. The arrangements had two searches, of which the second and longer favoured symmetric ones, and replaced the first only if PBEsol put it 3 meV per formula unit lower. As the cell repeats, its added Ta and Be atoms form endless sheets of sites under 4 Å apart. Each functional relaxed the atoms and the lattice itself, and went on downhill wherever a vibration at Γ was unstable, alone or with a strain, whose stiffness was taken from the learned potential. So only distortions with this cell's period were tried. Force constants are by central differences: along all 69 directions in PBEsol, and along the soft and polar ones (15 in r²SCAN+rVV10 and 22 in the LDA) in the others, with PBEsol's between the rest. Optical permittivities and Born charges are by perturbation theory, which VASP doesn't have for meta-GGAs. So each permittivity that is labelled r²SCAN+rVV10 has that functional's structure and forces, but PBEsol's optical part and Born charges on that structure. For fields of 1 MV/cm, the atoms are relaxed at fixed strain under the field's forces on their zero-field Born charges, with the symmetry that the field leaves. Gaps are on a finer mesh through Γ. A hybrid's is for the r²SCAN+rVV10 structure, as PBEsol's gap there plus the hybrid's change from it on a coarse mesh. The dielectric-dependent hybrid is PBE0 with its share of exact exchange set to 1 over PBEsol's mean optical permittivity there.", "definitions": "Permittivities are relative and at fixed strain, for one domain with classical ions at 0 K, and have no part from moving walls, hopping defects or carriers. a, b and c are the conventional axes of the ideal anatase structure, as this cell deforms them. Where it shears them, values along a, b and c are along the three perpendicular directions that lie nearest to them. A mean is a third of the trace. A numerical range is for every force constant being 0.1 eV/Å² stiffer or softer, and a permittivity is given as over a value where a direction that carries a dipole is too flat to resolve. The permittivity between two fields is the change in electric displacement over the change in field, each applied to the relaxed cell. An axis's soft mode is the lowest transverse vibration that gives at least a tenth of the ions' permittivity along it, or else the one that gives most. Where several give about a tenth, a slight change in the forces can change which that is. A negative frequency is an imaginary one. A polar distortion is one that allows a polarisation which the ions on their ideal sites wouldn't, and may be only a dopant's off-centring. Shifts are from the nearest ideal sites, less the anions' mean shift. Their polarisation has no part from the electrons, and includes that of the atoms that move around a dopant or vacancy, which isn't ferroelectricity. Space groups hold within 0.012 Å, and coordinations are Hoppe's effective ones. A cell's framework is the bonds of the cations on Ti's sites, up to 1.3 times each one's mean length. The cell counts as its phase while it keeps most of the ideal framework's bonds, gains few others, and keeps roughly its shape, so it may be tilted, distorted, or rebuilt around a dopant.", "known_errors": ["Against measurements, where the first method is judged by marks that were set beforehand. In these checks alone, a cell with any polar distortion counts as having a 1/ε of 0, since none of the measured crystals is ferroelectric.", "1/ε of rutile, anatase, SnO₂ and GeO₂ at room temperature, in r²SCAN+rVV10, PBEsol and the LDA: 7 values are off by a mean 27%, 31% and 21%, or with signs −23%, −31% and −19% (mark 20%). That misses.", "1/ε of rutile, titanates and BaZrO₃ under 50 K, in r²SCAN+rVV10, PBEsol and the LDA: 6 values are off by a mean 32%, 49% and 31%, or with signs −27%, −49% and −2.7% (mark 20%). That misses.", "1/ε between undoped oxides or their axes, in r²SCAN+rVV10, PBEsol and the LDA: 20 changes are off by 23%, 24% and 26% of their mean size (mark 50%); the sign is right in 20, 20 and 20 of 20 (mark 80%). That passes. Scored again afterwards, with each polar cell's own permittivity: 20 changes are off by 24%, 26% and 26% of their mean size; the sign is right in 20, 19 and 20 of 20.", "1/ε with doping or alloying, in rutile, perovskites and MgO, where Al in rutile has only a sign, in r²SCAN+rVV10, PBEsol and the LDA: 7 changes are off by 132%, 122% and 136% of their mean size (mark 50%); the sign is right in 8, 5 and 7 of 10 (mark 80%). That misses. Scored again afterwards, with each polar cell's own permittivity: 7 changes are off by 62%, 72% and 63% of their mean size; the sign is right in 8, 6 and 7 of 10.", "SrTiO₃'s permittivity between ±1 MV/cm at room temperature, from a fit that is probably extrapolated, and which of two directions in rutile a field lowers more, in r²SCAN+rVV10, PBEsol and the LDA: 1 value is off by 39%, 54% and 17%, or with signs 39%, 54% and 17% (mark 30%); the sign is right in 1, 1 and 1 of 1 (mark 100%). That misses.", "Undoped oxides' soft modes at room temperature, in r²SCAN+rVV10, PBEsol and the LDA: 11 values are off by a mean 17%, 27% and 15%, or with signs −14%, −27% and −9% (mark 15%). That misses.", "Undoped oxides' lattice constants at room temperature, in r²SCAN+rVV10, PBEsol and the LDA: 12 values are off by a mean 0.2%, 0.3% and 1.2%, or with signs −0.2%, −0.3% and −1.2% (mark 0.5%). That passes.", "Undoped oxides' optical permittivity, which for the first method is PBEsol's on its structure, in r²SCAN+rVV10, PBEsol and the LDA: 7 values are off by a mean 15%, 16% and 15%, or with signs 15%, 16% and 15% (mark 10%). That misses.", "Undoped oxides' gaps, mostly optical ones, in HSE06, the dielectric-dependent hybrid, r²SCAN+rVV10, PBEsol and the LDA: 18 values are off by a mean 8%, 6%, 29%, 42% and 40%, or with signs −2.6%, 3.0%, −29%, −42% and −40% (mark 10%); 11 changes are off by 38%, 20%, 38%, 48% and 43% of their mean size (mark 50%); the sign is right in 10, 11, 10, 9 and 10 of 11 (mark 80%). That passes.", "A ferroelectric cell's permittivity is that of one frozen domain. So a dopant or strain that makes it more polar can lower it here, and yet raise it at room temperature, by bringing the Curie point nearer. No such permittivity has a check against measurements.", "A finer k-mesh moved a soft mode's force constant by up to 0.1 eV/Å² in rutile, anatase and SrTiO₃, which is about 3% of a permittivity of 100, and 30% of one of 1,000. Equivalent axes can differ by as much. Four cases were repeated whole on finer meshes, which moved their gaps by under 1%.", "In the first 63 repeats in Quantum ESPRESSO, with other potentials, PBEsol's 1/ε differed by a median 3%. Soft crystals differed more: KTaO₃'s permittivity was about 330 here and 2,500 there, and BaO's 109 and 75.", "A doped cell is one arrangement, and not an average over them. So the arrangement, and the cell's shape, can decide the sign of a change, and of a trend with the share.", "The learned potential slightly favours polar forms. Of the first 135 cells that were searched again from another seed, two ended lower, by 1 and 4 meV per formula unit. "], "doubts": ["Some of these results are doubtful; see the notes after them."], "static_permittivity_along_a_b_c": {"r²SCAN+rVV10": [48.3, 43.2, 20.4], "PBEsol": [55.0, 47.6, 21.4], "LDA": [44.1, 39.7, 20.4]}, "mean_static_permittivity": {"r²SCAN+rVV10": 37.3, "PBEsol": 41.3, "LDA": 34.7}, "optical_permittivity_along_a_b_c": {"PBEsol on the r²SCAN+rVV10 structure": [6.06, 5.92, 5.49], "PBEsol": [6.05, 5.92, 5.49], "LDA": [6.11, 5.99, 5.54]}, "along a (the most polarisable axis in PBEsol)": {"static_permittivity's_numerical_range": {"r²SCAN+rVV10": [47.4, 49.3], "PBEsol": [53.8, 56.5], "LDA": [43.4, 44.9]}, "permittivity_between_fields_of_±1_MV_per_cm": {"r²SCAN+rVV10": 48.3, "PBEsol": 54.3, "LDA": 43.9}, "polarisation_gained_in_each_field_uC_per_cm2": {"r²SCAN+rVV10": [4.04, 4.33], "PBEsol": [4.56, 4.87], "LDA": [3.76, 3.83]}, "energy_stored_in_each_field_J_per_cm3": {"r²SCAN+rVV10": [1.99, 2.18], "PBEsol": [2.25, 2.43], "LDA": [1.86, 1.91]}}, "soft_mode_along_a_b_c_per_cm": {"r²SCAN+rVV10": [254, 218, 256], "PBEsol": [241, 135, 249], "LDA": [247, 217, 387]}, "its_share_of_the_ions'_permittivity": {"r²SCAN+rVV10": [0.35, 0.19, 0.12], "PBEsol": [0.35, 0.1, 0.11], "LDA": [0.2, 0.16, 0.24]}, "the_cell's_lowest_and_highest_optical_vibration_per_cm": {"PBEsol": [54, 918]}, "gap_eV": {"r²SCAN+rVV10": 2.65, "PBEsol": 2.24, "LDA": 2.25, "HSE06": 3.8, "dielectric-dependent hybrid": 3.82}, "dielectric-dependent_hybrid's_share_of_exact_exchange": 0.172, "space_group": {"r²SCAN+rVV10": "P1, with a polar distortion", "PBEsol": "P1, with a polar distortion", "LDA": "P1, with a polar distortion"}, "a_b_c_A": {"r²SCAN+rVV10": [3.811, 3.78, 9.641], "PBEsol": [3.809, 3.774, 9.689], "LDA": [3.774, 3.729, 9.624]}, "angles_deg": {"r²SCAN+rVV10": [89.9, 89.1, 90.1], "PBEsol": [90.0, 89.0, 90.1], "LDA": [89.8, 89.0, 90.1]}, "volume_per_formula_unit_A3": {"r²SCAN+rVV10": 34.72, "PBEsol": 34.82, "LDA": 33.86}, "mean_polar_shift_of_Ti_along_a_b_c_A": {"r²SCAN+rVV10": [0.028, 0.014, 0.015], "PBEsol": [0.021, 0.012, 0.015], "LDA": [0.016, 0.006, 0.013]}, "polarisation_of_the_ions'_shifts_by_formal_charges_uC_per_cm2": {"r²SCAN+rVV10": 10.2, "PBEsol": 9.8, "LDA": 9.3}, "what_explains_them_in_r²SCAN+rVV10": {"by_element": {"Ta": {"mean_bond_A": 1.966, "shortest_bond_A": 1.86, "coordination": 5.8, "largest_shift_A": 0.12, "mean_PBEsol_born_charge_along_a_b_c_e": [6.79, 6.26, 6.79]}, "Ti": {"mean_bond_A": 1.946, "shortest_bond_A": 1.839, "coordination": 5.9, "largest_shift_A": 0.1, "mean_PBEsol_born_charge_along_a_b_c_e": [6.55, 6.39, 5.27]}, "Be": {"mean_bond_A": 1.58, "shortest_bond_A": 1.564, "coordination": 3.0, "largest_shift_A": 0.83, "mean_PBEsol_born_charge_along_a_b_c_e": [2.09, 2.58, 2.29]}, "O": {"largest_shift_A": 0.3, "mean_PBEsol_born_charge_along_a_b_c_e": [-3.03, -2.94, -2.64]}}, "framework's_bonds": {"ideal": 48, "lost": 3, "new": 0}, "valence_edge": {"over_the_mean_potential_at_the_oxygen_cores_eV": 122.27, "elements'_shares": {"O": 0.97}}, "conduction_edge": {"over_the_mean_potential_at_the_oxygen_cores_eV": 124.92, "elements'_shares": {"Ti": 0.93}}}, "changes": {"from": "anatase TiO₂, stress-free", "1000 over the mean static permittivity": {"r²SCAN+rVV10": 5.8, "PBEsol": 4.9, "LDA": 6.4, "methods_agree_on_the_sign": "yes"}, "the permittivity between fields of ±1 MV/cm along the most polarisable axis": {"r²SCAN+rVV10": -9.0, "PBEsol": -8.3, "LDA": -9.2, "methods_agree_on_the_sign": "yes"}, "the gap, in eV": {"r²SCAN+rVV10": 0.1, "PBEsol": 0.1, "LDA": 0.14, "HSE06": 0.11, "dielectric-dependent hybrid": 0.32, "methods_agree_on_the_sign": "yes"}}, "r²SCAN+rVV10_structure": {"cell_A": [[3.806, 3.775, 0.035], [3.816, -3.785, 0.027], [-0.077, -0.009, -9.641]], "fractional_positions": {"Ta": "0.9887 0.4919 0.5052; 0.2542 0.7639 0.7529", "Ti": "0.5052 0.0095 0.4949; 0.2585 0.2663 0.2433; 0.0020 0.0088 0.0076; 0.7502 0.7550 0.2428; 0.5132 0.4938 0.9925", "Be": "0.7226 0.1320 0.7961", "O": "0.0164 0.5216 0.2901; 0.0118 0.5104 0.7036; 0.9872 0.0027 0.7977; 0.4921 0.9965 0.2872; 0.2302 0.2747 0.0419; 0.2643 0.2664 0.4536; 0.5099 0.0141 0.7051; 0.9911 0.0173 0.2073; 0.2453 0.7736 0.5412; 0.2624 0.7755 0.9641; 0.4998 0.5156 0.7993; 0.7621 0.2325 0.5135; 0.7674 0.7306 0.0428; 0.7368 0.7411 0.4540; 0.7148 0.2119 0.9570; 0.5140 0.4941 0.2062"}}, "notes_on_the_results": {"doubts": ["In r²SCAN+rVV10, PBEsol and the LDA the cell is polar, so its permittivity may be a frozen ferroelectric's, and far from that at room temperature."]}, "run_times": ["a search with the learned potential PET-MAD (24 atoms): 122 s on 16 vCPUs (AMD EPYC).", "a search with the learned potential PET-MAD (24 atoms): 143 s on 32 vCPUs (AMD EPYC).", "PBEsol relaxation in VASP, 8 runs (24 atoms): 140 to 538 s each on 16 vCPUs (AMD EPYC, Intel Xeon).", "PBEsol forces on displaced atoms in VASP, 6 runs (24 atoms): 830 to 1,153 s each on 16 vCPUs (AMD EPYC, Intel Xeon).", "r²SCAN+rVV10 relaxation in VASP (24 atoms): 474 s on 16 vCPUs (Intel Xeon).", "PBEsol permittivity and Born charges by perturbation theory in VASP, 2 runs (24 atoms): 473 to 506 s each on 16 vCPUs (AMD EPYC, Intel Xeon).", "r²SCAN+rVV10 forces on displaced atoms in VASP, 4 runs (24 atoms): 395 to 1,151 s each on 16 vCPUs (AMD EPYC, Intel Xeon).", "r²SCAN+rVV10 relaxation under constant forces in VASP, 2 runs (24 atoms): 877 to 965 s each on 16 vCPUs (AMD EPYC).", "r²SCAN+rVV10 levels on a fine mesh in VASP (24 atoms): 562 s on 16 vCPUs (AMD EPYC).", "PBEsol relaxation under constant forces in VASP, 2 runs (24 atoms): 189 to 239 s each on 16 vCPUs (AMD EPYC).", "PBEsol levels on a fine mesh in VASP, 2 runs (24 atoms): 411 to 539 s each on 16 vCPUs (AMD EPYC).", "LDA relaxation in VASP (24 atoms): 336 s on 16 vCPUs (AMD EPYC).", "LDA forces on displaced atoms in VASP, 7 runs (24 atoms): 85 to 680 s each on 16 vCPUs (AMD EPYC, Intel Xeon).", "LDA permittivity and Born charges by perturbation theory in VASP (24 atoms): 553 s on 16 vCPUs (AMD EPYC).", "LDA relaxation under constant forces in VASP, 2 runs (24 atoms): 132 to 183 s each on 16 vCPUs (AMD EPYC, Intel Xeon).", "LDA levels on a fine mesh in VASP (24 atoms): 383 s on 16 vCPUs (AMD EPYC).", "HSE06 single point in VASP (24 atoms): 1,204 s on 32 vCPUs (AMD EPYC).", "dielectric-dependent hybrid single point in VASP (24 atoms): 995 s on 32 vCPUs (AMD EPYC)."]}